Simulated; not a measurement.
{"formula": "W2MoSe2S4", "space_group": "P-6m2", "property": "spin–orbit splittings at the band edges", "method": {"name": "r²SCAN with spin–orbit coupling", "program": "dft", "known_error": "In our tests on 11 semiconductors with no atom heavier than tellurium, r²SCAN's split-off energies were typically 5% under the measured ones (in Carrier and Wei, arXiv:cond-mat/0403409), while its gaps are usually too narrow, and its spin splittings have had only one test against measurement (Sakano et al., arXiv:1205.3005)."}, "notes": ["The bands, and so the gap, were made self-consistent with spin–orbit coupling, with no atom moved.", "The remaining notes are on the crystal's structure and ground state.", "The gap in r²SCAN+rVV10 is typically 20 to 30% too narrow, by our tests."], "values": {"r²SCAN_gap_without_the_coupling_eV": 1.12, "r²SCAN_gap_with_the_coupling_eV": 1.07, "valence_top_at": "A", "conduction_bottom_at": "H", "valence_spin_splitting_meV": 0, "valence_spin_splitting_coefficient_α_eV_Å": "under 0.05", "conduction_spin_splitting_meV": 26}, "structure": {"cell": {"a": 3.21, "c": 19.655}, "sites": [["W", "2g", 0, 0, 0.327], ["Mo", "1c", "1/3", "2/3", 0], ["Se", "2g", 0, 0, 0.086], ["S", "2h", "1/3", "2/3", 0.2481], ["S", "2h", "1/3", "2/3", 0.4058]], "relaxed_in": "r²SCAN+rVV10", "starting_structure": "a calculated one from the Alexandria database"}, "ground_state": {"method": "r²SCAN+rVV10", "program": "dft", "energy_above_hull_meV_per_atom": 20, "magnetic_order": "none"}, "notes_on_the_results": {"notes": ["Without the coupling, neither edge is a threefold level that lies clear of the other bands, so no split-off energy is given.", "Spins at the valence edge: the band's two branches lie within 1 meV of each other. Near A they have no splitting that is linear in k, or one with a coefficient under 0.05 eV Å.", "Spins at the conduction edge: the next level's spin isn't opposed to the edge's. The edge and the nearest level with an opposed spin lie 26 meV apart, with their spins along [0 0 1]. The edge is a valley away from the k-points at which time reversal makes them meet, so it has no linear coefficient."]}, "run_times": {"this_property": ["r²SCAN single point, 2 runs (9 atoms): 16 s (98 k-points) and 18 s (288 k-points) on 4 vCPUs (AMD EPYC).", "r²SCAN single point with band energies, 3 runs (9 atoms, 98 k-points): from 13 s (bands at 28 k-points) to 22 s (bands at 67 k-points) on 4 vCPUs (AMD EPYC), summing to 48 s.", "r²SCAN+SOC single point with band energies (9 atoms, 98 k-points, with a search for the band edges over many further k-points): 20 s on 16 vCPUs (AMD EPYC).", "Together these used 11 vCPU-minutes."]}}